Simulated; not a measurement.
{"series": "Co(iPr-amd)* → Co(CH3CH(CH3)NC(CH2)NCH(CH3)CH3)* + H* (iPr-amd is N,N'-diisopropylacetamidinate, C8H17N2), on the clean faces of conductors", "what_changes": "the face", "about": "These values are gathered from the members' own records, and the series may have further members that aren't given here. A pair of members is compared in the methods that have both. The methods disagree on it if two put it in opposite orders, each by more than any stated margin, and it's otherwise too close to tell if one is within that margin. Signs are counted likewise. A percentage is null where the mean size is within the margin. Agreement between methods doesn't show that they're right.", "quantities": [{"quantity": "the reaction's energy, in eV", "methods_and_checks": ["Plane-wave PAW DFT. rev-vdW-DF2 made the structures and vibrations, from starts that learned potentials proposed, and r²SCAN+rVV10, optB88-vdW and RPBE are single points on those structures. optB88-vdW is close kin to rev-vdW-DF2, so their agreement shows little, and RPBE has no dispersion, so it binds large fragments too weakly. A star marks what is adsorbed. Each fragment is alone in its cell on a clean face, where a film that grows is crowded and rough. Energies are electronic, with no zero-point energy unless they say so. Against 9 binding energies of H, O and small molecules on Ru, Rh and Ir, derived from measurements, the mean absolute error was 0.33 eV (29% of the mean size) in rev-vdW-DF2, 0.49 (43%) in r²SCAN+rVV10, 0.33 (29%) in optB88-vdW and 0.29 (25%) in RPBE. In rev-vdW-DF2, all of them were too strong. RPBE's error is mostly that of NH₃ and two alkanes, which it binds too weakly or not at all. In rev-vdW-DF2, 7 differences between them of over 0.2 eV (0.61 on average) were 25% off, and 100% had the right sign. So rev-vdW-DF2 missed our pass mark (0.2 eV and 25%, with differences under 50% off and 85% right in sign). Trends between faces are barely tested. No measured case had a halogen, a precursor or a large ligand, or was on Mo or a compound. In all 26 whole reactions that were checked against tabulated enthalpies (of metal halides, carbonyls and RuO₄), all four methods put the way from the gaseous precursor to the film too far uphill, by a mean 1.6 to 1.9 eV a molecule (47% to 57% of the mean size). Their spread doesn't show this error, and how it's shared among the steps is unknown."], "members": [{"member": "CoSi₂(110)", "rev-vdW-DF2": 0.47, "r²SCAN+rVV10": 0.34, "optB88-vdW": 0.53, "RPBE": 0.87}, {"member": "CoSi₂(111)", "rev-vdW-DF2": 0.69, "r²SCAN+rVV10": 0.34, "optB88-vdW": 0.9, "RPBE": 1.31}], "agreement": {"margin": 0.05, "all methods but RPBE": {"on_each_member's_sign": {"agree": 2, "disagree": 0}, "on_each_pair's_order": {"agree": 0, "disagree": 0, "too_close_to_tell": 1}}, "all methods": {"on_each_member's_sign": {"agree": 2, "disagree": 0}, "on_each_pair's_order": {"agree": 0, "disagree": 0, "too_close_to_tell": 1}}, "r²SCAN+rVV10 against rev-vdW-DF2": {"on_each_member's_sign": {"agree": 2, "disagree": 0}, "on_each_pair's_order": {"agree": 0, "disagree": 0, "too_close_to_tell": 1}, "mean_difference": -0.24, "mean_absolute_difference_as_percent_of_the_mean_size": 41.4, "mean_absolute_difference_in_changes_between_members_as_percent_of_their_mean_size": 100.0}, "optB88-vdW against rev-vdW-DF2": {"on_each_member's_sign": {"agree": 2, "disagree": 0}, "on_each_pair's_order": {"agree": 1, "disagree": 0}, "mean_difference": 0.135, "mean_absolute_difference_as_percent_of_the_mean_size": 23.3, "mean_absolute_difference_in_changes_between_members_as_percent_of_their_mean_size": 68.2}, "RPBE against rev-vdW-DF2": {"on_each_member's_sign": {"agree": 2, "disagree": 0}, "on_each_pair's_order": {"agree": 1, "disagree": 0}, "mean_difference": 0.51, "mean_absolute_difference_as_percent_of_the_mean_size": 87.9, "mean_absolute_difference_in_changes_between_members_as_percent_of_their_mean_size": 100.0}}}, {"quantity": "the barrier, as the rise from the reactants to the highest of them, the top and the products, in eV", "methods_and_checks": ["Plane-wave PAW DFT. rev-vdW-DF2 made the structures and vibrations, from starts that learned potentials proposed, and r²SCAN+rVV10, optB88-vdW and RPBE are single points on those structures. optB88-vdW is close kin to rev-vdW-DF2, so their agreement shows little, and RPBE has no dispersion, so it binds large fragments too weakly. A star marks what is adsorbed. Each fragment is alone in its cell on a clean face, where a film that grows is crowded and rough. Energies are electronic, with no zero-point energy unless they say so. Against 15 barriers of small molecules on Ru, Rh, Ir and NiAl, derived from measurements (three are those of functionals that match molecular beams, one of them RPBE), the mean absolute error was 0.41 eV (46% of the mean size) in rev-vdW-DF2, 0.50 (55%) in r²SCAN+rVV10, 0.35 (39%) in optB88-vdW and 0.16 (18%) in RPBE. On average rev-vdW-DF2 put the 7 from the gas 0.56 eV (77%) too low, the 5 splittings on the surface 0.29 eV (31%) too low and the 3 recombinations 0.28 eV (22%) too high. In rev-vdW-DF2, 29 differences between them of over 0.2 eV (0.87 on average) were 58% off, and 86% had the right sign. So rev-vdW-DF2 missed our pass mark (0.2 eV and 25%, with differences under 50% off and 85% right in sign). RPBE met it. Trends between faces are barely tested. No measured case had a halogen, a precursor or a large ligand, or was on Mo or a silicide. In all 26 whole reactions that were checked against tabulated enthalpies (of metal halides, carbonyls and RuO₄), all four methods put the way from the gaseous precursor to the film too far uphill, by a mean 1.6 to 1.9 eV a molecule (47% to 57% of the mean size). Their spread doesn't show this error, and how it's shared among the steps is unknown."], "members": [{"member": "CoSi₂(110)", "rev-vdW-DF2": 1.66, "r²SCAN+rVV10": 1.68, "optB88-vdW": 1.77, "RPBE": 1.98}, {"member": "CoSi₂(111)", "rev-vdW-DF2": 1.62, "r²SCAN+rVV10": 1.52, "optB88-vdW": 1.75, "RPBE": 1.98}], "agreement": {"margin": 0.05, "all methods but RPBE": {"on_each_member's_sign": {"agree": 2, "disagree": 0}, "on_each_pair's_order": {"agree": 0, "disagree": 0, "too_close_to_tell": 1}}, "all methods": {"on_each_member's_sign": {"agree": 2, "disagree": 0}, "on_each_pair's_order": {"agree": 0, "disagree": 0, "too_close_to_tell": 1}}, "r²SCAN+rVV10 against rev-vdW-DF2": {"on_each_member's_sign": {"agree": 2, "disagree": 0}, "on_each_pair's_order": {"agree": 0, "disagree": 0, "too_close_to_tell": 1}, "mean_difference": -0.04, "mean_absolute_difference_as_percent_of_the_mean_size": 3.7, "mean_absolute_difference_in_changes_between_members_as_percent_of_their_mean_size": null}, "optB88-vdW against rev-vdW-DF2": {"on_each_member's_sign": {"agree": 2, "disagree": 0}, "on_each_pair's_order": {"agree": 0, "disagree": 0, "too_close_to_tell": 1}, "mean_difference": 0.12, "mean_absolute_difference_as_percent_of_the_mean_size": 7.3, "mean_absolute_difference_in_changes_between_members_as_percent_of_their_mean_size": null}, "RPBE against rev-vdW-DF2": {"on_each_member's_sign": {"agree": 2, "disagree": 0}, "on_each_pair's_order": {"agree": 0, "disagree": 0, "too_close_to_tell": 1}, "mean_difference": 0.34, "mean_absolute_difference_as_percent_of_the_mean_size": 20.7, "mean_absolute_difference_in_changes_between_members_as_percent_of_their_mean_size": null}}}]}